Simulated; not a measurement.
{"material": "amorphous Al₀.₅Si₀.₅N₁.₁₇ on monolayer WSe₂", "family": "amorphous insulators on monolayer channels", "design": {"channel": "WSe2", "host": "Al", "guest": "Si", "share": 0.5, "nitrogen": 1}, "what": "one periodic stack of amorphous Al₀.₅Si₀.₅N₁.₁₇ and monolayer WSe₂, with two interfaces", "formula": "Al37W12H8N89Se24Si37", "method": "A stack is periodic, with one perfect trigonal prismatic sheet of 12 formula units between the two faces of a film of the insulator. The film was melted and quenched alone by the learned potential PET-MAD, with every mass set to 25 u, and four hydrogens on each face, which extra anions balance (two H₂O in an oxide). Restraints kept it within 21 Å, the anions apart, and each hydrogen on an anion near its face. That potential, with D3's dispersion, laid the sheet on the film and set the stack's height. Then r²SCAN+rVV10 relaxed its atoms for up to about eight steps at Γ, and r²SCAN at one other k-point lined up the sheet and the film's middle by the potentials at their atoms. The insulator's edges are medians over 5 cells of the glass alone, which PET-MAD quenched and r²SCAN relaxed. They are from PBE0 with 1/ε∞ of exact exchange, in one snapshot of PET-MAD's zero-point and 300 K vibrations. The sheet is cut from the 2H crystal, as r²SCAN+rVV10 relaxes that. Its edges are the free sheet's in HSE06, each moved as spin–orbit coupling moves r²SCAN's. The code is our DFT code, but for the crystal, the spin–orbit shifts and the glass's ε∞, which are VASP's.", "check_against_measurements": {"summary": "This method failed its check, against 20 barriers for holes by photoemission on MoS₂ and WS₂ of one or more layers. A change of insulator was 1.31 eV off (root mean square), where 0.5 was allowed and predicting no change gives 1.28. The values were 1.0 eV off, and the worst, one each of TiO₂ and ZnO, 2.5 eV. Three changes of channel on silica were 0.95 eV off, against 0.57. Six conduction edges by internal photoemission were from 0.4 eV too low to 1.4 eV too high. These figures are from before hydrogen was tethered to the anions in the melt. The channel's gap, which the barrier for electrons subtracts, is unchecked, as are the density, the permittivity and the bonds.", "properties": {}}, "caveats": ["The barriers rest on the dipoles of the film's faces, which the potential and the assumed amount of hydrogen set, and the standard errors leave that out. The potential feels no long-range field, and nothing keeps a film unpolarised. So a stack's barriers are for the film's middle, between faces whose own can differ by 2 eV. An insulator that is grown on a sheet may meet it quite differently, and its screening of the sheet's gap isn't included.", "A stack has a gap if r²SCAN gives it over 0.3 eV at its one k-point. The others are averaged in, and the mean is unsound if they are the majority.", "By our own rule, a cell is partly crystallised if its cations' strongest Bragg peak is over half a perfect crystal's. Glassy ones have 0.15 to 0.4 of it, and some lie between.", "The hybrid's gaps of these glasses can miss those of real films by about 2 eV either way. Silica's is 9.9 eV against a measured 8.9 (Afanas'ev and Stesmans, 2000).", "The quick quench leaves defects in some films, such as molecules of water, or silicon with under four anions."], "this_stack": {"electron_barrier_ev": 1.0, "hole_barrier_ev": 1.5, "r2scan_gap_at_one_k_point_ev": 0.021}, "mean_of_all_stacks": {"electron_barrier_ev": 1.005, "hole_barrier_ev": 1.495, "percent_with_a_gap": 93.75}, "partly_crystallised": false, "strongest_bragg_peak_of_the_cations": 0.173, "closest_pair_across_without_hydrogen": {"atoms": "Se–N", "angstrom": 3.13}, "hydrogens_on_no_anion": 0, "oxygens_with_two_or_more_hydrogens": 0, "silicons_with_under_four_anions": 4, "quench_ps": 14.7, "structure_from_learned_potential": {"lattice_angstrom": [[11.424, 0.0, 0.0], [-5.712, 9.894, 0.0], [0.0, 0.0, 25.278]], "sites_fractional": [["W", 0.1458, 0.6733, 0.0654], ["Se", 0.8127, 0.3387, 0.9991], ["Se", 0.8129, 0.3405, 0.131], ["W", 0.312, 0.0063, 0.066], ["Se", 0.9795, 0.6735, 0.9989], ["Se", 0.9775, 0.6743, 0.1291], ["W", 0.1457, 0.1724, 0.0663], ["Se", 0.8114, 0.8392, 0.9992], ["Se", 0.8133, 0.8404, 0.1311], ["W", 0.3122, 0.5077, 0.0674], ["Se", 0.9796, 0.1724, 0.0], ["Se", 0.9789, 0.1732, 0.1314], ["W", 0.4787, 0.8395, 0.066], ["Se", 0.1471, 0.5065, 0.0007], ["Se", 0.1439, 0.5067, 0.1324], ["W", 0.4792, 0.3399, 0.0668], ["Se", 0.1472, 0.0077, 0.9995], ["Se", 0.1446, 0.0052, 0.1318], ["W", 0.6461, 0.673, 0.0662], ["Se", 0.3128, 0.3421, 0.0022], ["Se", 0.3114, 0.339, 0.1326], ["W", 0.8123, 0.006, 0.0653], ["Se", 0.4796, 0.6724, 0.0011], ["Se", 0.4801, 0.6744, 0.1327], ["W", 0.6456, 0.1734, 0.0656], ["Se", 0.313, 0.8402, 0.9998], ["Se", 0.3109, 0.8386, 0.1314], ["W", 0.8114, 0.5055, 0.0647], ["Se", 0.4783, 0.1736, 0.0005], ["Se", 0.4787, 0.1722, 0.1323], ["W", 0.9792, 0.8414, 0.0646], ["Se", 0.6439, 0.5056, 0.9997], ["Se", 0.6472, 0.5068, 0.1318], ["W", 0.9796, 0.3402, 0.0654], ["Se", 0.6454, 0.0061, 0.9997], ["Se", 0.6452, 0.0067, 0.1308], ["Al", 0.4295, 0.7422, 0.7217], ["N", 0.7818, 0.01, 0.2455], ["Si", 0.7081, 0.8155, 0.5512], ["N", 0.1213, 0.4822, 0.8114], ["Si", 0.0485, 0.5549, 0.4072], ["N", 0.8205, 0.485, 0.8478], ["N", 0.5542, 0.0069, 0.4698], ["N", 0.5511, 0.9497, 0.8551], ["Al", 0.2122, 0.8748, 0.3733], ["Si", 0.2699, 0.0124, 0.555], ["Si", 0.6536, 0.2309, 0.309], ["N", 0.162, 0.3453, 0.7159], ["Al", 0.3791, 0.272, 0.6331], ["N", 0.3558, 0.7098, 0.4729], ["Al", 0.8869, 0.0645, 0.6217], ["N", 0.5691, 0.0544, 0.766], ["N", 0.1494, 0.8478, 0.3057], ["N", 0.5732, 0.8683, 0.392], ["Si", 0.8779, 0.0832, 0.4809], ["N", 0.9204, 0.621, 0.613], ["N", 0.916, 0.3261, 0.7329], ["N", 0.4717, 0.5866, 0.3541], ["Si", 0.5947, 0.7556, 0.3536], ["N", 0.3798, 0.2512, 0.786], ["N", 0.41, 0.8895, 0.2533], ["Al", 0.0701, 0.7703, 0.582], ["Si", 0.3611, 0.4261, 0.3803], ["N", 0.3396, 0.0185, 0.7148], ["N", 0.5815, 0.7324, 0.8177], ["N", 0.5558, 0.6722, 0.5558], ["Si", 0.3713, 0.8373, 0.6137], ["N", 0.0913, 0.0031, 0.767], ["N", 0.1287, 0.3575, 0.9017], ["Al", 0.7404, 0.5875, 0.5006], ["N", 0.0934, 0.9417, 0.5625], ["N", 0.0803, 0.2234, 0.8165], ["Al", 0.9609, 0.3221, 0.4441], ["Si", 0.4939, 0.5051, 0.6811], ["Al", 0.398, 0.298, 0.272], ["N", 0.4428, 0.8779, 0.676], ["N", 0.8029, 0.3389, 0.2788], ["N", 0.0835, 0.7518, 0.7973], ["Al", 0.2448, 0.7378, 0.2697], ["N", 0.3157, 0.2222, 0.8944], ["N", 0.8113, 0.7598, 0.5234], ["N", 0.6481, 0.1868, 0.5647], ["N", 0.2832, 0.5993, 0.2785], ["N", 0.6891, 0.5281, 0.4321], ["N", 0.1365, 0.61, 0.7235], ["Al", 0.8484, 0.6561, 0.6718], ["N", 0.0268, 0.2804, 0.2782], ["Si", 0.9857, 0.9286, 0.7159], ["Al", 0.9958, 0.3131, 0.8451], ["N", 0.4376, 0.576, 0.7268], ["Si", 0.7183, 0.3182, 0.8343], ["Si", 0.0488, 0.6971, 0.7329], ["N", 0.9629, 0.0641, 0.6902], ["N", 0.2213, 0.1695, 0.2721], ["Si", 0.6674, 0.1846, 0.6355], ["Si", 0.4339, 0.6028, 0.2861], ["N", 0.3378, 0.6608, 0.8831], ["Si", 0.537, 0.3571, 0.7555], ["Si", 0.158, 0.5819, 0.5662], ["N", 0.5014, 0.2213, 0.2926], ["N", 0.0281, 0.6236, 0.2504], ["Si", 0.5566, 0.2706, 0.5422], ["N", 0.9631, 0.0047, 0.4594], ["Si", 0.4719, 0.778, 0.843], ["Al", 0.7107, 0.3685, 0.4284], ["N", 0.3954, 0.1828, 0.5736], ["N", 0.1124, 0.6782, 0.5337], ["N", 0.7647, 0.3559, 0.653], ["N", 0.8759, 0.5664, 0.7277], ["Si", 0.8917, 0.4653, 0.6122], ["N", 0.4963, 0.358, 0.6917], ["N", 0.045, 0.9973, 0.8703], ["Si", 0.2745, 0.5261, 0.4689], ["Al", 0.1421, 0.1897, 0.8845], ["N", 0.2946, 0.6663, 0.6073], ["N", 0.2242, 0.1483, 0.6709], ["Al", 0.2222, 0.7765, 0.4808], ["Si", 0.4329, 0.9589, 0.8089], ["N", 0.6669, 0.6169, 0.6556], ["N", 0.841, 0.1251, 0.4173], ["N", 0.6194, 0.8283, 0.705], ["N", 0.0011, 0.046, 0.3301], ["Si", 0.1148, 0.2134, 0.6706], ["N", 0.4533, 0.4758, 0.2536], ["Al", 0.8569, 0.1373, 0.7215], ["Si", 0.9161, 0.4975, 0.3006], ["Al", 0.1099, 0.9902, 0.2858], ["Si", 0.4906, 0.8423, 0.4482], ["Al", 0.2702, 0.1138, 0.7414], ["Si", 0.1158, 0.2134, 0.3069], ["Al", 0.1268, 0.9195, 0.8278], ["N", 0.3573, 0.0396, 0.3875], ["N", 0.1313, 0.73, 0.4171], ["N", 0.7693, 0.8086, 0.3615], ["N", 0.5607, 0.2402, 0.863], ["N", 0.3534, 0.4696, 0.8255], ["N", 0.4333, 0.3241, 0.3803], ["Al", 0.9823, 0.0449, 0.8119], ["Al", 0.3797, 0.5764, 0.5805], ["N", 0.3716, 0.7849, 0.7891], ["Si", 0.4927, 0.04, 0.7029], ["Si", 0.3921, 0.1774, 0.8473], ["N", 0.8894, 0.4354, 0.4348], ["Al", 0.4326, 0.0737, 0.4547], ["N", 0.039, 0.5132, 0.3414], ["Si", 0.0881, 0.4412, 0.7389], ["Si", 0.6168, 0.0285, 0.535], ["Si", 0.4569, 0.1957, 0.3601], ["Al", 0.241, 0.33, 0.781], ["N", 0.8034, 0.022, 0.7861], ["N", 0.1322, 0.4767, 0.4341], ["Si", 0.6898, 0.0654, 0.816], ["N", 0.5236, 0.9152, 0.5818], ["N", 0.7976, 0.225, 0.842], ["Al", 0.5877, 0.9308, 0.2678], ["N", 0.7638, 0.8781, 0.6164], ["N", 0.3692, 0.4546, 0.4493], ["Al", 0.6687, 0.0705, 0.3879], ["Al", 0.8458, 0.1896, 0.2747], ["N", 0.7469, 0.9827, 0.5261], ["Si", 0.2425, 0.4899, 0.8629], ["N", 0.0552, 0.2188, 0.6076], ["Al", 0.2145, 0.965, 0.6621], ["Al", 0.7796, 0.552, 0.7907], ["Si", 0.8102, 0.3887, 0.72], ["Al", 0.1859, 0.6659, 0.7975], ["N", 0.9465, 0.849, 0.2557], ["Al", 0.8403, 0.9054, 0.2885], ["Si", 0.4956, 0.5722, 0.7915], ["N", 0.5768, 0.7683, 0.2858], ["N", 0.3206, 0.0056, 0.8332], ["Al", 0.904, 0.9956, 0.3917], ["N", 0.0107, 0.4367, 0.5887], ["Al", 0.5888, 0.5462, 0.588], ["N", 0.8596, 0.6084, 0.3223], ["Si", 0.9834, 0.737, 0.2823], ["Al", 0.7649, 0.6419, 0.3725], ["N", 0.68, 0.3381, 0.7664], ["Si", 0.06, 0.326, 0.5596], ["Al", 0.707, 0.8414, 0.7679], ["Al", 0.4948, 0.3931, 0.4483], ["N", 0.4124, 0.4538, 0.6197], ["N", 0.2983, 0.9596, 0.4974], ["Al", 0.6166, 0.9235, 0.6448], ["N", 0.2184, 0.4758, 0.5374], ["Al", 0.9772, 0.9057, 0.5098], ["N", 0.628, 0.2318, 0.3787], ["N", 0.6709, 0.0871, 0.3121], ["N", 0.7589, 0.1045, 0.6541], ["N", 0.8238, 0.7992, 0.7268], ["N", 0.0428, 0.8226, 0.6858], ["Si", 0.7164, 0.7797, 0.6729], ["N", 0.2164, 0.3543, 0.3458], ["N", 0.6064, 0.5159, 0.7833], ["N", 0.6413, 0.4474, 0.5486], ["N", 0.9659, 0.2416, 0.5072], ["Al", 0.1417, 0.4475, 0.3108], ["N", 0.2615, 0.8978, 0.6057], ["N", 0.5392, 0.2596, 0.4742], ["H", 0.4043, 0.9757, 0.2541], ["H", 0.5479, 0.5212, 0.2377], ["H", 0.9985, 0.5982, 0.2122], ["H", 0.814, 0.9981, 0.2094], ["H", 0.5654, 0.2145, 0.9012], ["H", 0.3248, 0.6909, 0.9192], ["H", 0.3811, 0.3218, 0.9012], ["H", 0.8789, 0.5283, 0.8797]]}, "structure_after_r2scan": {"lattice_angstrom": [[11.424, 0.0, 0.0], [-5.712, 9.894, 0.0], [0.0, 0.0, 25.278]], "sites_fractional": [["W", 0.128, 0.6821, 0.0655], ["Se", 0.7947, 0.3478, 0.9995], ["Se", 0.7972, 0.3507, 0.132], ["W", 0.2943, 0.0151, 0.0664], ["Se", 0.9619, 0.683, 0.9989], ["Se", 0.9607, 0.6841, 0.1302], ["W", 0.1291, 0.1827, 0.0662], ["Se", 0.7942, 0.8491, 0.9997], ["Se", 0.7971, 0.8486, 0.1319], ["W", 0.2952, 0.5163, 0.0675], ["Se", 0.9608, 0.1807, 0.0002], ["Se", 0.9626, 0.1836, 0.132], ["W", 0.462, 0.8498, 0.0672], ["Se", 0.1302, 0.5154, 0.0], ["Se", 0.1273, 0.5156, 0.1326], ["W", 0.4622, 0.35, 0.0674], ["Se", 0.1305, 0.0171, 0.9996], ["Se", 0.1278, 0.0156, 0.1325], ["W", 0.6295, 0.6825, 0.0669], ["Se", 0.2968, 0.3522, 0.0019], ["Se", 0.294, 0.3485, 0.1336], ["W", 0.7943, 0.0148, 0.0665], ["Se", 0.4638, 0.6835, 0.002], ["Se", 0.463, 0.6833, 0.1337], ["W", 0.6291, 0.183, 0.0669], ["Se", 0.2963, 0.8496, 0.0], ["Se", 0.2927, 0.8476, 0.1322], ["W", 0.7948, 0.515, 0.0651], ["Se", 0.4622, 0.183, 0.0015], ["Se", 0.4612, 0.1818, 0.1332], ["W", 0.963, 0.8513, 0.065], ["Se", 0.627, 0.5153, 0.0], ["Se", 0.6309, 0.5159, 0.1326], ["W", 0.9629, 0.3497, 0.0655], ["Se", 0.6279, 0.0158, 0.0006], ["Se", 0.6284, 0.0162, 0.1329], ["Al", 0.4313, 0.739, 0.722], ["N", 0.7861, 0.0063, 0.2452], ["Si", 0.7124, 0.8135, 0.5513], ["N", 0.124, 0.4809, 0.812], ["Si", 0.0556, 0.5535, 0.4064], ["N", 0.8252, 0.485, 0.8476], ["N", 0.5603, 0.0065, 0.4693], ["N", 0.5528, 0.9477, 0.8551], ["Al", 0.2206, 0.8735, 0.3719], ["Si", 0.2747, 0.011, 0.5546], ["Si", 0.6587, 0.229, 0.3081], ["N", 0.1655, 0.3422, 0.7173], ["Al", 0.3827, 0.2694, 0.6331], ["N", 0.3619, 0.7088, 0.4724], ["Al", 0.8901, 0.0635, 0.6217], ["N", 0.5704, 0.0531, 0.7662], ["N", 0.1555, 0.8455, 0.3047], ["N", 0.5794, 0.8671, 0.3917], ["Si", 0.8818, 0.0806, 0.4804], ["N", 0.9274, 0.6208, 0.6133], ["N", 0.9191, 0.3245, 0.7333], ["N", 0.4746, 0.5845, 0.3542], ["Si", 0.5994, 0.7541, 0.3528], ["N", 0.3809, 0.249, 0.7865], ["N", 0.4139, 0.8848, 0.2508], ["Al", 0.0753, 0.768, 0.5807], ["Si", 0.3654, 0.4235, 0.3804], ["N", 0.3409, 0.0153, 0.715], ["N", 0.5827, 0.7304, 0.8176], ["N", 0.5597, 0.6695, 0.5561], ["Si", 0.3755, 0.8352, 0.6138], ["N", 0.0942, 0.0041, 0.7679], ["N", 0.129, 0.3511, 0.9007], ["Al", 0.7407, 0.5869, 0.5001], ["N", 0.0982, 0.9402, 0.5624], ["N", 0.0812, 0.2233, 0.8174], ["Al", 0.9676, 0.3181, 0.4426], ["Si", 0.4973, 0.5029, 0.6815], ["Al", 0.402, 0.2957, 0.2715], ["N", 0.4443, 0.8753, 0.6766], ["N", 0.8082, 0.3359, 0.2775], ["N", 0.0868, 0.751, 0.7971], ["Al", 0.2477, 0.7353, 0.2683], ["N", 0.3163, 0.2186, 0.8955], ["N", 0.8158, 0.7587, 0.5232], ["N", 0.6528, 0.1862, 0.5645], ["N", 0.2845, 0.5958, 0.2787], ["N", 0.6941, 0.5259, 0.4316], ["N", 0.1383, 0.6079, 0.724], ["Al", 0.8524, 0.6549, 0.6711], ["N", 0.0306, 0.2756, 0.2781], ["Si", 0.9885, 0.9277, 0.7167], ["Al", 0.9939, 0.3124, 0.8447], ["N", 0.4399, 0.5738, 0.7269], ["Si", 0.7205, 0.3175, 0.8355], ["Si", 0.0508, 0.6959, 0.7331], ["N", 0.9669, 0.0629, 0.6903], ["N", 0.226, 0.1663, 0.2718], ["Si", 0.6709, 0.1831, 0.6352], ["Si", 0.4363, 0.6003, 0.2864], ["N", 0.3397, 0.6573, 0.8836], ["Si", 0.5388, 0.3545, 0.756], ["Si", 0.1621, 0.5797, 0.5657], ["N", 0.5085, 0.2235, 0.2924], ["N", 0.0345, 0.6217, 0.2497], ["Si", 0.561, 0.2696, 0.5418], ["N", 0.9671, 0.002, 0.4589], ["Si", 0.4736, 0.7759, 0.8435], ["Al", 0.7162, 0.3667, 0.4286], ["N", 0.3997, 0.1816, 0.5732], ["N", 0.1165, 0.6751, 0.5324], ["N", 0.7692, 0.3548, 0.653], ["N", 0.8781, 0.5652, 0.7278], ["Si", 0.8956, 0.4637, 0.6114], ["N", 0.4993, 0.3555, 0.692], ["N", 0.0466, 0.996, 0.8705], ["Si", 0.2815, 0.5258, 0.4686], ["Al", 0.143, 0.1851, 0.8867], ["N", 0.2986, 0.6641, 0.6071], ["N", 0.2273, 0.1457, 0.6707], ["Al", 0.2283, 0.7748, 0.48], ["Si", 0.4339, 0.9566, 0.8091], ["N", 0.6702, 0.6151, 0.6561], ["N", 0.8472, 0.1242, 0.4165], ["N", 0.6203, 0.8246, 0.7046], ["N", 0.0071, 0.0426, 0.3297], ["Si", 0.1187, 0.2114, 0.6705], ["N", 0.4576, 0.4742, 0.2544], ["Al", 0.8604, 0.1368, 0.7211], ["Si", 0.9199, 0.4949, 0.2992], ["Al", 0.1154, 0.9872, 0.2852], ["Si", 0.4969, 0.8418, 0.4477], ["Al", 0.2725, 0.1121, 0.741], ["Si", 0.1204, 0.2092, 0.3066], ["Al", 0.1291, 0.9177, 0.8274], ["N", 0.3654, 0.0379, 0.3867], ["N", 0.1382, 0.7284, 0.4157], ["N", 0.7739, 0.8058, 0.3599], ["N", 0.5629, 0.2402, 0.8639], ["N", 0.3553, 0.4667, 0.8258], ["N", 0.4365, 0.3206, 0.3805], ["Al", 0.9817, 0.0433, 0.8127], ["Al", 0.3835, 0.5739, 0.5804], ["N", 0.3731, 0.7827, 0.7897], ["Si", 0.4936, 0.0365, 0.7031], ["Si", 0.3941, 0.1755, 0.8482], ["N", 0.8962, 0.4323, 0.4335], ["Al", 0.438, 0.0721, 0.4546], ["N", 0.0402, 0.5059, 0.3411], ["Si", 0.0911, 0.4394, 0.7394], ["Si", 0.6215, 0.0274, 0.5348], ["Si", 0.4643, 0.1952, 0.3597], ["Al", 0.2449, 0.3256, 0.7819], ["N", 0.8053, 0.0213, 0.786], ["N", 0.139, 0.4747, 0.4332], ["Si", 0.6911, 0.0642, 0.8162], ["N", 0.5282, 0.9151, 0.5821], ["N", 0.7994, 0.2235, 0.8424], ["Al", 0.5924, 0.9281, 0.2663], ["N", 0.7683, 0.8769, 0.6168], ["N", 0.3746, 0.4523, 0.4494], ["Al", 0.6737, 0.0697, 0.3873], ["Al", 0.8494, 0.1851, 0.2738], ["N", 0.7511, 0.9807, 0.526], ["Si", 0.2445, 0.4887, 0.8624], ["N", 0.0584, 0.2176, 0.6078], ["Al", 0.2166, 0.9618, 0.6617], ["Al", 0.7797, 0.5473, 0.7904], ["Si", 0.8135, 0.3877, 0.72], ["Al", 0.1872, 0.6641, 0.7975], ["N", 0.9533, 0.8476, 0.2541], ["Al", 0.8484, 0.9043, 0.2879], ["Si", 0.4973, 0.5699, 0.7917], ["N", 0.5764, 0.7648, 0.2857], ["N", 0.3227, 0.0043, 0.834], ["Al", 0.9085, 0.9935, 0.3912], ["N", 0.0147, 0.4343, 0.5882], ["Al", 0.5922, 0.5437, 0.5885], ["N", 0.8645, 0.6062, 0.3211], ["Si", 0.9887, 0.7349, 0.2811], ["Al", 0.7693, 0.6391, 0.3715], ["N", 0.6837, 0.3379, 0.7672], ["Si", 0.0636, 0.3238, 0.5591], ["Al", 0.7077, 0.8401, 0.7678], ["Al", 0.4994, 0.39, 0.4481], ["N", 0.4156, 0.4511, 0.6199], ["N", 0.3028, 0.9581, 0.4968], ["Al", 0.6198, 0.9226, 0.6452], ["N", 0.2225, 0.4738, 0.5369], ["Al", 0.9818, 0.9047, 0.5098], ["N", 0.6356, 0.2319, 0.3779], ["N", 0.6736, 0.0837, 0.3114], ["N", 0.7623, 0.1034, 0.6541], ["N", 0.8267, 0.7994, 0.7277], ["N", 0.0449, 0.8214, 0.687], ["Si", 0.7197, 0.7784, 0.6733], ["N", 0.221, 0.3514, 0.3451], ["N", 0.6077, 0.5135, 0.7833], ["N", 0.6453, 0.4465, 0.5484], ["N", 0.9702, 0.2394, 0.5065], ["Al", 0.1446, 0.4423, 0.31], ["N", 0.2649, 0.8949, 0.6056], ["N", 0.545, 0.2579, 0.4738], ["H", 0.4074, 0.9708, 0.2495], ["H", 0.5552, 0.5213, 0.2412], ["H", 0.0061, 0.5947, 0.2115], ["H", 0.8192, 0.9966, 0.209], ["H", 0.5674, 0.2172, 0.9026], ["H", 0.3234, 0.6876, 0.9191], ["H", 0.3818, 0.3171, 0.9047], ["H", 0.869, 0.5281, 0.8824]]}, "definitions": "The barrier for holes is the channel's valence edge less the insulator's, and that for electrons is the insulator's conduction edge less the channel's. By our own rule, the glass's valence edge passes over one filled level for every 20 anions, which in oxides usually puts it 0.2 to 0.7 eV under the highest, and with nitrogen can put it further. Its conduction edge passes over up to as many empty levels that are spread over fewer than ten atoms.", "run_times": ["r²SCAN and HSE06 on the channel in our DFT code, 2 runs (3 to 12 atoms): 24 to 45 s each on 16 vCPUs (AMD EPYC, Intel Xeon).", "melt, quench and vibrations of the glass with PET-MAD, 6 runs (130 atoms): 1,259 to 3,785 s each on 4 vCPUs (AMD EPYC, Intel Xeon).", "r²SCAN relaxation of the glass in our DFT code, 5 runs (130 atoms): 117 to 394 s each on 16 vCPUs (AMD EPYC, Intel Xeon).", "levels of the glass in our DFT code, once with HSE06 and twice with dielectric-dependent PBE0, 5 runs (130 atoms): 137 to 277 s each on 16 vCPUs (AMD EPYC, Intel Xeon).", "r²SCAN relaxation of the glass in our DFT code, with no result: 255 s on 16 vCPUs (Intel Xeon).", "melt and quench of the film with PET-MAD, 16 runs (171 atoms): 2,177 to 3,302 s each on 4 vCPUs (AMD EPYC).", "relaxation of the sheet on the film with PET-MAD and D3, 16 runs (207 atoms): 359 to 943 s each on 4 vCPUs (AMD EPYC).", "r²SCAN+rVV10 relaxation of the stack in our DFT code, 16 runs (207 atoms): 64 to 144 s each on 16 vCPUs (AMD EPYC, Intel Xeon)."]}